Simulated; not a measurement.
{"formula": "Cu2HgGeTeSe3", "space_group": "Cm", "property": "band gap", "method": {"name": "HSE06, without phonons or spin–orbit coupling, but for the values that name the coupling", "program": "dft", "known_error": "In our tests on 80 compounds of Cu or Ag, HSE06 missed the measured gap by 0.35 eV on average, and was usually too narrow."}, "notes": ["The change that spin–orbit coupling makes to the gap is from HSE06 made self-consistent with it.", "The remaining notes are on the crystal's structure and ground state.", "r²SCAN+rVV10 puts Cu's and Ag's filled d levels too high, so such a compound's gap is typically 0.6 to 1.1 eV too narrow, and can close."], "caution": "Some of these results are doubtful; see the notes after them.", "values": {"band_gap_eV": 0.46, "gap_type": "direct", "valence_top_at": "Γ", "conduction_bottom_at": "Γ", "least_direct_gap_eV": 0.46, "band_gap_with_spin_orbit_eV": 0.34, "least_direct_gap_with_spin_orbit_eV": 0.34}, "structure": {"cell": {"a": 8.31, "b": 8.282, "c": 6.941, "beta": 126.05}, "sites": [["Cu", "4b", 0, 0.236, 0], ["Hg", "2a", 0.49, 0, 0.483], ["Ge", "2a", 0.9752, 0, 0.4796], ["Te", "2a", 0.3611, 0, 0.7716], ["Se", "2a", 0.8885, 0, 0.7549], ["Se", "4b", 0.3536, 0.2706, 0.2137]], "relaxed_in": "r²SCAN+rVV10", "starting_structure": "a calculated one from the Open Quantum Materials Database"}, "ground_state": {"method": "r²SCAN+rVV10", "program": "dft", "energy_above_hull_meV_per_atom": 25, "band_gap_eV": 0.0, "band_gap_with_spin_orbit_eV": 0.0, "magnetic_order": "none"}, "notes_on_the_results": {"notes": ["In so narrow a gap the coupling may have inverted the bands, which this calculation doesn't check."]}, "run_times": {"this_property": ["HSE06 single point with band energies, 6 runs (8 atoms): from 26 s (45 k-points, bands at 5 k-points) to 40 s (75 k-points, bands at 5 k-points) on 16 vCPUs (AMD EPYC), summing to 3.1 min.", "HSE06 single point, 3 runs (8 atoms): from 39 s (60 k-points) to 61 s (75 k-points) on 16 vCPUs (AMD EPYC), summing to 2.4 min.", "HSE06+SOC single point with band energies, 3 runs (8 atoms, 60 k-points): from 2.8 min (bands at 2 k-points) to 3.1 min (bands at 5 k-points) on 32 vCPUs (AMD EPYC), summing to 8.9 min.", "Together these used 6.2 vCPU-hours."]}}